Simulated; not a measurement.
{"formula": "CuNbS2", "space_group": "P6_3/mmc", "property": "band gap under pressure", "method": {"name": "r²SCAN, from cells of slightly less and more volume with the shape and atoms relaxed, at 0 K", "program": "dft", "known_error": "In our tests of r²SCAN on nine mostly stiff crystals without moments, the gap's dE/d ln V was on average 1.0 eV from the measured one and its dE/dP 7 meV per GPa, though a soft crystal's error per GPa can be many times that."}, "notes": ["The remaining notes are on the crystal's structure and ground state.", "r²SCAN puts Cu's and Ag's filled d levels too high, so such a compound's gap is typically 0.6 to 1.1 eV too narrow, and can close."], "caution": "Some of these results are doubtful; see the notes after them.", "values": {"gap_slope_with_pressure_meV_per_GPa": -23.4, "gap_slope_with_log_volume_eV": 2.32, "least_direct_gap_slope_with_log_volume_eV": -0.1, "hydrostatic_bulk_modulus_GPa": 99.3}, "structure": {"cell": {"a": 3.353, "c": 14.755}, "sites": [["Cu", "2a", 0, 0, 0], ["Nb", "2c", "1/3", "2/3", 0.25], ["S", "4e", 0, 0, 0.1451]], "relaxed_in": "r²SCAN", "starting_structure": "a calculated one from the Alexandria database"}, "ground_state": {"method": "r²SCAN", "program": "dft", "energy_above_hull_meV_per_atom": 86, "band_gap_eV": 0.2, "magnetic_order": "none"}, "notes_on_the_results": {"notes": ["With 1% less and more volume (steps of 0.01 in ln V), and the shape and atoms relaxed, the pressure changes by +1.01 and −0.97 GPa, which is a bulk modulus of 99.3 GPa. Each 1% of volume changes a by 0.45% and c by 0.10%.", "The r²SCAN gap changes by −23 meV when squeezed and by +23 meV when stretched, so dE/d ln V is 2.32 eV and dE/dP is −23.4 meV per GPa.", "The least direct gap changes by +1 meV when squeezed and by −1 meV when stretched, so its dE/d ln V is −0.10 eV and its dE/dP is 1.0 meV per GPa.", "A slope of under 1 eV in the volume is within the method's error, so even its sign is unsure."]}, "run_times": {"this_property": ["r²SCAN relaxation in a fixed cell, 5 runs (8 atoms, 363 k-points): from 8 s (1 step) to 12 s (2 steps) on 4 vCPUs (Intel Xeon), summing to 50 s.", "r²SCAN single point with band energies, 3 runs (8 atoms, 243 k-points): from 18 s to 19 s (both of those: bands at 101 k-points) on 4 vCPUs (Intel Xeon), summing to 55 s.", "Together these used 7.0 vCPU-minutes."]}}